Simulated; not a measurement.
{"formula": "CsU2O4F5", "space_group": "Cmcm", "property": "band gap", "method": {"name": "HSE06, without phonons or spin–orbit coupling, but for the values that name the coupling", "program": "dft", "known_error": ""}, "notes": ["The change that spin–orbit coupling makes to the gap is from HSE06 made self-consistent with it.", "HSE06's band edges weren't searched for again with the coupling, so its gap with that may really be narrower.", "Coordinates of k are in the reciprocal axes of the conventional cell."], "caution": "The crystal's structure or ground state is in some doubt; see the notes after the results.", "structure": {"cell": {"a": 12.151, "b": 12.198, "c": 12.395}, "sites": [["Cs", "8e", 0.2272, 0, 0], ["U", "8f", 0, 0.2786, 0.0707], ["U", "8g", 0.1788, 0.7235, 0.25], ["O", "8f", 0, 0.135, 0.0423], ["O", "8f", 0, 0.4214, 0.0965], ["O", "8g", 0.1337, 0.8617, 0.25], ["O", "8g", 0.228, 0.5859, 0.25], ["F", "4c", 0, 0.2361, 0.25], ["F", "4c", 0, 0.6672, 0.25], ["F", "16h", 0.1187, 0.3033, 0.5726], ["F", "16h", 0.1812, 0.2722, 0.133]], "relaxed_in": "r²SCAN", "starting_structure": "a measured one from the Crystallography Open Database"}, "values": {"band_gap_eV": 4.98, "gap_type": "direct", "valence_top_at": "Γ", "conduction_bottom_at": "Γ", "least_direct_gap_eV": 4.98, "band_gap_with_spin_orbit_eV": 4.37, "least_direct_gap_with_spin_orbit_eV": 4.37}, "ground_state": {"method": "r²SCAN", "program": "dft", "energy_above_hull_meV_per_atom": 0, "band_gap_eV": 2.8, "band_gap_with_spin_orbit_eV": 2.19, "magnetic_order": "none"}, "notes_on_the_results": {"notes": ["The conduction bands are as low at the zone-boundary point k = (0, 1, 0), to within 0.01 eV.", "A uranyl group also absorbs light from about 2.5 eV (Skrodzki et al., 2018, Sci. Rep. 8, 11629), by an excitation within the group, which a band gap leaves out.", "The remaining notes are on the crystal's structure and ground state.", "The ground state's band edges weren't searched for again with spin–orbit coupling, so its gap with that may be too wide."]}, "run_times": {"this_property": ["HSE06 single point with band energies (48 atoms, 8 k-points, bands at 3 k-points): 4.0 min on 32 vCPUs (AMD EPYC).", "HSE06 single point (48 atoms, 4 k-points): 82 s on 32 vCPUs (AMD EPYC).", "HSE06+SOC single point (48 atoms, 4 k-points): 19 min on 32 vCPUs (AMD EPYC).", "Together these used 13 vCPU-hours."]}}